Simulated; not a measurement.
{"material": "BiScO₃/SrHf₀.₅Sn₀.₅O₃ on BiScO₃(001)", "family": "junctions of perovskite oxides", "design": {"substrate": "BiScO3", "face": "001", "first": "BiScO3", "second": "SrHf0.5Sn0.5O3"}, "junction": "BiScO₃/SrHf₀.₅Sn₀.₅O₃ on BiScO₃(001)", "structure": "perovskite", "substrate": "BiScO₃", "face": "(001)", "method": {"program": "dft", "version": "0.2.0 for most permittivities and relaxations of superlattices", "settings": "PAW at 520 eV. Each layer is relaxed in r²SCAN as a strained bulk crystal. Its band edges are those of a dielectric-dependent hybrid, which is PBE0 with its share of exact exchange set once to the inverse of the layer's electronic permittivity in r²SCAN. r²SCAN adds the shifts from a finer k-mesh and from spin–orbit coupling. The potentials at the atoms of an r²SCAN superlattice line up the two layers, whose middles are held while the interfaces relax, and the barriers are the mean of its two interfaces'."}, "check_against_measurements": {"summary": "The barrier for holes was compared with five measured junctions (Schafranek et al., 2011; Treske et al., 2015; Baniecki et al., 2017; Kim et al., 2019; Hoffmann et al., 2026), which are too few for a verdict. Two of the five are photoemission values that their authors think 0.3 and 0.4 eV too small, and two more junctions were left out since laboratories disagree. Its mean error was 0.58 eV in a value, more than the measured values' mean size of 0.34 eV, and 0.43 eV in a change between two junctions, which beats predicting no change (0.73 eV) only through one of the five. Two barriers calculated as 1.1 eV were measured as 0.16 and 0.30 eV, and one calculated as −0.54 eV as 0.15 eV. HSE06, which hadn't been chosen beforehand, did better on the same five, with 0.37 eV in a value and 0.16 eV in a change. The barrier for electrons did worse than predicting no change, with a mean error of 1.2 eV on six junctions, whose values were derived from valence offsets and gaps, or from tunnelling fits that their authors call underestimates (Kim et al., 2017 and 2019; Cho et al., 2021). Alloys and the gaps are unchecked.", "properties": {"barrier for holes": {"bar": "missed, with too few cases, an error in a change of 0.43 eV, against a bar of 0.35 and 0.73 for predicting no change, and an error in a value of 0.58 eV, against a bar of 0.17", "least_change_taken_as_resolved": "0.75 eV"}}, "failed": {"barrier for electrons": "an error in a change of 0.83 eV, against a bar of 0.13 and 0.27 for predicting no change"}}, "warnings": "An alloy is one small ordered cell, the interfaces are undoped, and the atoms don't vibrate. Whether a layer could be grown, or would relax its strain, separate or take another structure, is untested. Each bulk layer keeps a centre of inversion, so a ferroelectric is calculated unpolarised. The superlattice's free planes can polarise. In five junctions with a titanate, barring their moves in the plane changed the r²SCAN line-up by up to 0.05 eV. Relaxed in the DFT code's r²SCAN, eleven alloys' lattice constants lay from 0.1% below to 0.8% above the interpolated ones, so an alloy's strains can be out by that much. Two B cations in equal amounts are in rock-salt order, whose gap may be far from a random alloy's. The layers share an AO plane at one interface and a BO₂ plane at the other, and the barriers are the mean of the two. Those planes leave no charge even where the cations' valences differ, so any electron gas is left out.", "definitions": "The barrier for electrons is the second layer's conduction edge less the first's, and that for holes is the first's valence edge less the second's. Of the four methods, the last is the result, and the only one that the check against measurements speaks of. The substrate only sets the lattice in the plane. Strain is positive under tension, against a lattice that in an alloy is interpolated linearly between calculated ones.", "barriers_from_the_first_layer_into_the_second_eV": {"r²SCAN": {"electrons": 1.179, "holes": 0.698}, "HSE06": {"electrons": 1.185, "holes": 1.027}, "dielectric-dependent hybrid": {"electrons": 1.446, "holes": 1.446}, "that hybrid with spin–orbit coupling": {"electrons": 1.973, "holes": 1.418}}, "calculated_alignment": "straddling (type I)", "layers": [{"material": "BiScO₃", "is_an_ordered_model_of_an_alloy": false, "strains_along_the_cell_vectors_in_the_plane_percent": [0.0, 0.0], "principal_strains_in_the_plane_percent": [0.0, 0.0], "strain_along_the_growth_percent": -0.16, "mean_bonds_A": {"Sc–O": 2.121}, "mean_B_O_B_angles_degrees": {"in the plane": 143.6, "across the plane": 142.8}, "electronic_permittivity_r2scan": 6.05, "share_of_exact_exchange": 0.165, "orbitals_of_the_edges_r2scan": {"valence": {"O 2p": 0.789, "Sc 4s": 0.006, "Sc 3d": 0.02, "Bi 6s": 0.156, "Bi 6p": 0.023}, "conduction": {"O 2s": 0.134, "O 2p": 0.118, "Sc 3s": 0.005, "Sc 4s": 0.014, "Sc 3d": 0.204, "Bi 6p": 0.523}}, "gap_eV": {"r²SCAN": 3.247, "HSE06": 3.88, "dielectric-dependent hybrid": 3.983, "that hybrid with spin–orbit coupling": 3.488}, "structure_before_relaxing_A": {"symbols": ["O", "O", "O", "O", "O", "O", "O", "O", "O", "O", "O", "O", "Sc", "Sc", "Sc", "Sc", "Bi", "Bi", "Bi", "Bi"], "cell": [[5.697, 0.0, 0.0], [0.0, 5.697, 0.0], [0.0, 0.0, 8.057]], "positions": [[1.281825, 1.566675, -0.201419], [4.130325, 1.281825, 0.201419], [1.566675, 4.415175, -0.201419], [4.415175, 4.130325, 0.201419], [0.284858, 0.0, 2.01425], [2.563642, 2.8485, 2.01425], [1.281825, 1.566675, 4.229919], [4.130325, 1.281825, 3.827081], [1.566675, 4.415175, 4.229919], [4.415175, 4.130325, 3.827081], [-0.284858, 0.0, 6.04275], [3.133358, 2.8485, 6.04275], [0.0, 0.0, 0.0], [2.8485, 2.8485, 0.0], [0.0, 0.0, 4.0285], [2.8485, 2.8485, 4.0285], [2.8485, 0.0, 2.01425], [0.0, 2.8485, 2.01425], [2.8485, 0.0, 6.04275], [0.0, 2.8485, 6.04275]]}, "structure_after_relaxing_A": {"symbols": ["O", "O", "O", "O", "O", "O", "O", "O", "O", "O", "O", "O", "Sc", "Sc", "Sc", "Sc", "Bi", "Bi", "Bi", "Bi"], "cell": [[5.697, 0.0, 0.0], [0.0, 5.697, 0.0], [0.0, 0.0, 8.04404]], "positions": [[1.068985, 1.7568, 7.595729], [3.917485, 1.0917, 0.448311], [1.779515, 4.6053, 7.595729], [4.628015, 3.9402, 0.448311], [0.65418, 0.176827, 2.01101], [2.19432, 3.025327, 2.01101], [1.068985, 1.7568, 4.470331], [3.917485, 1.0917, 3.573709], [1.779515, 4.6053, 4.470331], [4.628015, 3.9402, 3.573709], [5.04282, -0.176827, 6.03303], [3.50268, 2.671673, 6.03303], [0.0, -0.0, -0.0], [2.8485, 2.8485, -0.0], [0.0, -0.0, 4.02202], [2.8485, 2.8485, 4.02202], [2.891847, -0.20082, 2.01101], [-0.043347, 2.64768, 2.01101], [2.805153, 0.20082, 6.03303], [0.043347, 3.04932, 6.03303]]}}, {"material": "SrHf₀.₅Sn₀.₅O₃", "is_an_ordered_model_of_an_alloy": true, "strains_along_the_cell_vectors_in_the_plane_percent": [-0.94, -0.94], "principal_strains_in_the_plane_percent": [-0.94, -0.94], "strain_along_the_growth_percent": 0.62, "mean_bonds_A": {"Hf–O": 2.067, "Sn–O": 2.054}, "mean_B_O_B_angles_degrees": {"in the plane": 158.0, "across the plane": 160.1}, "electronic_permittivity_r2scan": 3.93, "share_of_exact_exchange": 0.254, "orbitals_of_the_edges_r2scan": {"valence": {"O 2p": 0.989}, "conduction": {"O 2s": 0.292, "O 2p": 0.114, "Hf 5s": 0.006, "Hf 6s": 0.101, "Sn 5s": 0.209, "Sr 4s": 0.015, "Sr 5s": 0.262}}, "gap_eV": {"r²SCAN": 5.124, "HSE06": 6.093, "dielectric-dependent hybrid": 6.874, "that hybrid with spin–orbit coupling": 6.879}, "structure_before_relaxing_A": {"symbols": ["O", "O", "O", "O", "O", "O", "O", "O", "O", "O", "O", "O", "Hf", "Sn", "Sn", "Hf", "Sr", "Sr", "Sr", "Sr"], "cell": [[5.697, 0.0, 0.0], [0.0, 5.697, 0.0], [0.0, 0.0, 8.180172]], "positions": [[1.281825, 1.566675, -0.204483], [4.130325, 1.281825, 0.204483], [1.566675, 4.415175, -0.204483], [4.415175, 4.130325, 0.204483], [0.28488, 0.0, 2.045043], [2.56362, 2.8485, 2.045043], [1.281825, 1.566675, 4.294569], [4.130325, 1.281825, 3.885603], [1.566675, 4.415175, 4.294569], [4.415175, 4.130325, 3.885603], [-0.28488, 0.0, 6.135129], [3.13338, 2.8485, 6.135129], [0.0, 0.0, 0.0], [2.8485, 2.8485, 0.0], [0.0, 0.0, 4.090086], [2.8485, 2.8485, 4.090086], [2.8485, 0.0, 2.045043], [0.0, 2.8485, 2.045043], [2.8485, 0.0, 6.135129], [0.0, 2.8485, 6.135129]]}, "structure_after_relaxing_A": {"symbols": ["O", "O", "O", "O", "O", "O", "O", "O", "O", "O", "O", "O", "Hf", "Sn", "Sn", "Hf", "Sr", "Sr", "Sr", "Sr"], "cell": [[5.697, 0.0, 0.0], [0.0, 5.697, 0.0], [-0.003613, 0.0, 8.184457]], "positions": [[1.224355, 1.631924, 7.915037], [4.062626, 1.226258, 0.264632], [1.630761, 4.470742, 7.919825], [4.469032, 4.065076, 0.26942], [0.351495, 0.068496, 2.049901], [2.495199, 2.916996, 2.042327], [1.21232, 1.622242, 4.35686], [4.074661, 1.216576, 3.822808], [1.618726, 4.480424, 4.361649], [4.481068, 4.074758, 3.827597], [5.341892, -0.068496, 6.134556], [3.198189, 2.780004, 6.14213], [-0.0, 0.0, 0.0], [2.8485, 2.8485, 0.0], [-0.001806, 0.0, 4.092229], [2.846694, 2.8485, 4.092229], [2.874005, -0.14033, 2.042818], [-0.027312, 2.70817, 2.04941], [2.819382, 0.14033, 6.141639], [0.023699, 2.98883, 6.135047]]}}], "superlattice": {"thicknesses_A": {"BiScO₃": 22.1, "SrHf₀.₅Sn₀.₅O₃": 26.6}, "atoms_held": [1, 3, 6, 8, 11, 14, 17, 20, 23, 26, 29, 31, 34, 36, 39, 42, 45, 48, 51, 53, 56, 59, 63, 66, 70, 73, 76, 79, 82, 85, 89, 92, 95, 98, 102, 105, 108, 111, 115, 118], "structure_before_relaxing_A": {"symbols": ["O", "O", "O", "O", "O", "O", "O", "O", "O", "O", "O", "O", "O", "O", "O", "O", "O", "O", "O", "O", "O", "O", "O", "O", "O", "O", "O", "O", "O", "O", "O", "O", "O", "Sc", "Sc", "Sc", "Sc", "Sc", "Sc", "Sc", "Sc", "Sc", "Sc", "Sc", "Bi", "Bi", "Bi", "Bi", "Bi", "Bi", "Bi", "Bi", "Bi", "Bi", "Bi", "O", "O", "O", "O", "O", "O", "O", "O", "O", "O", "O", "O", "O", "O", "O", "O", "O", "O", "O", "O", "O", "O", "O", "O", "O", "O", "O", "O", "O", "O", "O", "O", "O", "O", "O", "O", "O", "O", "O", "Hf", "Hf", "Hf", "Sn", "Sn", "Sn", "Sn", "Sn", "Sn", "Sn", "Hf", "Hf", "Hf", "Sr", "Sr", "Sr", "Sr", "Sr", "Sr", "Sr", "Sr", "Sr", "Sr", "Sr", "Sr", "Sr"], "cell": [[5.697, 0.0, 0.0], [0.0, 5.697, 0.0], [-0.011742, 0.0, 48.720595]], "positions": [[1.057243, 1.7568, 48.272284], [1.068985, 1.7568, 7.595729], [1.068985, 1.7568, 15.639769], [3.917485, 1.0917, 8.492351], [3.917485, 1.0917, 16.536391], [1.767773, 4.6053, 48.272284], [1.779515, 4.6053, 7.595729], [1.779515, 4.6053, 15.639769], [4.628015, 3.9402, 8.492351], [4.628015, 3.9402, 16.536391], [0.65418, 0.176827, 2.01101], [0.65418, 0.176827, 10.05505], [0.65418, 0.176827, 18.09909], [2.19432, 3.025327, 2.01101], [2.19432, 3.025327, 10.05505], [2.19432, 3.025327, 18.09909], [1.068985, 1.7568, 4.470331], [1.068985, 1.7568, 12.514371], [1.068985, 1.7568, 20.558411], [3.917485, 1.0917, 3.573709], [3.917485, 1.0917, 11.617749], [3.917485, 1.0917, 19.661789], [1.779515, 4.6053, 4.470331], [1.779515, 4.6053, 12.514371], [1.779515, 4.6053, 20.558411], [4.628015, 3.9402, 3.573709], [4.628015, 3.9402, 11.617749], [4.628015, 3.9402, 19.661789], [5.04282, 5.520173, 6.03303], [5.04282, 5.520173, 14.07707], [3.50268, 2.671673, 6.03303], [3.50268, 2.671673, 14.07707], [3.50268, 2.671673, 22.12111], [0.0, 0.0, 0.0], [0.0, 0.0, 8.04404], [0.0, 0.0, 16.08808], [2.8485, 2.8485, 8.04404], [2.8485, 2.8485, 16.08808], [0.0, 0.0, 4.02202], [0.0, 0.0, 12.06606], [0.0, 0.0, 20.1101], [2.8485, 2.8485, 4.02202], [2.8485, 2.8485, 12.06606], [2.8485, 2.8485, 20.1101], [2.891847, 5.49618, 2.01101], [2.891847, 5.49618, 10.05505], [2.891847, 5.49618, 18.09909], [5.653653, 2.64768, 2.01101], [5.653653, 2.64768, 10.05505], [5.653653, 2.64768, 18.09909], [2.805153, 0.20082, 6.03303], [2.805153, 0.20082, 14.07707], [0.043347, 3.04932, 6.03303], [0.043347, 3.04932, 14.07707], [0.043347, 3.04932, 22.12111], [1.227065, 1.631924, 23.897804], [1.223452, 1.631924, 32.082261], [1.219839, 1.631924, 40.266718], [4.061723, 1.226258, 24.431856], [4.05811, 1.226258, 32.616313], [4.054497, 1.226258, 40.80077], [4.062626, 1.226258, 0.264632], [1.633471, 4.470742, 23.902592], [1.629858, 4.470742, 32.087049], [1.626245, 4.470742, 40.271506], [4.468129, 4.065076, 24.436644], [4.464516, 4.065076, 32.621101], [4.460903, 4.065076, 40.805558], [4.469032, 4.065076, 0.26942], [0.350592, 0.068496, 26.217125], [0.346979, 0.068496, 34.401582], [0.343366, 0.068496, 42.586039], [2.494296, 2.916996, 26.209551], [2.490683, 2.916996, 34.394008], [2.48707, 2.916996, 42.578465], [1.211417, 1.622242, 28.524084], [1.207804, 1.622242, 36.708541], [1.204191, 1.622242, 44.892998], [4.073758, 1.216576, 27.990032], [4.070145, 1.216576, 36.174489], [4.066532, 1.216576, 44.358946], [1.617823, 4.480424, 28.528873], [1.61421, 4.480424, 36.71333], [1.610597, 4.480424, 44.897787], [4.480165, 4.074758, 27.994821], [4.476552, 4.074758, 36.179278], [4.472939, 4.074758, 44.363735], [5.344602, 5.628504, 22.117323], [5.340989, 5.628504, 30.30178], [5.337376, 5.628504, 38.486237], [5.333763, 5.628504, 46.670694], [3.197286, 2.780004, 30.309354], [3.193673, 2.780004, 38.493811], [3.19006, 2.780004, 46.678268], [-0.000903, 0.0, 24.167224], [-0.004516, 0.0, 32.351681], [-0.008129, 0.0, 40.536138], [2.847597, 2.8485, 24.167224], [2.843984, 2.8485, 32.351681], [2.840371, 2.8485, 40.536138], [2.8485, 2.8485, -0.0], [-0.002709, 0.0, 28.259453], [-0.006322, 0.0, 36.44391], [-0.009935, 0.0, 44.628367], [2.845791, 2.8485, 28.259453], [2.842178, 2.8485, 36.44391], [2.838565, 2.8485, 44.628367], [2.873102, 5.55667, 26.210042], [2.869489, 5.55667, 34.394499], [2.865876, 5.55667, 42.578956], [5.668785, 2.70817, 26.216634], [5.665172, 2.70817, 34.401091], [5.661559, 2.70817, 42.585548], [2.822092, 0.14033, 22.124406], [2.818479, 0.14033, 30.308863], [2.814866, 0.14033, 38.49332], [2.811253, 0.14033, 46.677777], [0.022796, 2.98883, 30.302271], [0.019183, 2.98883, 38.486728], [0.01557, 2.98883, 46.671185]]}, "structure_after_relaxing_A": {"symbols": ["O", "O", "O", "O", "O", "O", "O", "O", "O", "O", "O", "O", "O", "O", "O", "O", "O", "O", "O", "O", "O", "O", "O", "O", "O", "O", "O", "O", "O", "O", "O", "O", "O", "Sc", "Sc", "Sc", "Sc", "Sc", "Sc", "Sc", "Sc", "Sc", "Sc", "Sc", "Bi", "Bi", "Bi", "Bi", "Bi", "Bi", "Bi", "Bi", "Bi", "Bi", "Bi", "O", "O", "O", "O", "O", "O", "O", "O", "O", "O", "O", "O", "O", "O", "O", "O", "O", "O", "O", "O", "O", "O", "O", "O", "O", "O", "O", "O", "O", "O", "O", "O", "O", "O", "O", "O", "O", "O", "O", "Hf", "Hf", "Hf", "Sn", "Sn", "Sn", "Sn", "Sn", "Sn", "Sn", "Hf", "Hf", "Hf", "Sr", "Sr", "Sr", "Sr", "Sr", "Sr", "Sr", "Sr", "Sr", "Sr", "Sr", "Sr", "Sr"], "cell": [[5.697, 0.0, 0.0], [0.0, 5.697, 0.0], [-0.011742, 0.0, 48.720595]], "positions": [[1.122836, 1.727537, 48.427411], [1.068985, 1.7568, 7.595729], [1.05272, 1.764735, 15.648862], [3.917485, 1.0917, 8.492351], [3.900736, 1.081607, 16.539766], [1.720419, 4.555279, 48.437384], [1.779515, 4.6053, 7.595729], [1.769109, 4.604715, 15.633191], [4.628015, 3.9402, 8.492351], [4.622725, 3.946498, 16.555059], [0.616986, 0.207175, 2.033234], [0.65418, 0.176827, 10.05505], [0.647137, 0.227943, 18.076969], [2.242015, 3.002714, 2.015772], [2.19432, 3.025327, 10.05505], [2.209393, 2.978085, 18.078374], [1.071763, 1.76039, 4.45527], [1.068985, 1.7568, 12.514371], [1.061535, 1.746566, 20.482753], [3.936021, 1.100401, 3.547739], [3.917485, 1.0917, 11.617749], [3.892231, 1.054789, 19.680589], [1.794615, 4.610483, 4.447494], [1.779515, 4.6053, 12.514371], [1.653586, 4.508745, 20.484362], [4.63797, 3.926244, 3.58953], [4.628015, 3.9402, 11.617749], [4.673741, 3.855204, 19.861018], [5.038165, 5.525997, 6.03699], [5.04282, 5.520173, 14.07707], [3.507673, 2.665467, 6.035765], [3.50268, 2.671673, 14.07707], [3.396973, 2.757844, 22.139783], [0.043013, -0.00461, -0.047102], [-0.0, 0.0, 8.04404], [-0.011897, -0.009818, 16.074412], [2.8485, 2.8485, 8.04404], [2.859531, 2.861597, 16.086945], [-0.016325, -0.013844, 4.024081], [0.0, 0.0, 12.06606], [0.02238, 0.017166, 20.113895], [2.87931, 2.849738, 4.031966], [2.8485, 2.8485, 12.06606], [2.793624, 2.850576, 20.113747], [2.849695, 5.505126, 1.984887], [2.891847, 5.49618, 10.05505], [2.879132, 5.535213, 18.102126], [5.660216, 2.589946, 1.983745], [5.653653, 2.64768, 10.05505], [5.701304, 2.608524, 18.119765], [2.799378, 0.196982, 6.031664], [2.805153, 0.20082, 14.07707], [0.049662, 3.041083, 6.015987], [0.043347, 3.04932, 14.07707], [-0.031768, 3.178933, 21.927777], [1.263834, 1.620664, 23.829576], [1.223452, 1.631924, 32.082261], [1.219319, 1.633374, 40.269611], [4.088355, 1.24725, 24.483243], [4.05811, 1.226258, 32.616313], [4.054676, 1.230609, 40.802439], [3.942032, 1.157932, 0.41817], [1.648635, 4.476167, 23.900179], [1.629858, 4.470742, 32.087049], [1.624425, 4.472075, 40.273514], [4.450037, 4.106437, 24.528552], [4.464516, 4.065076, 32.621101], [4.457212, 4.068961, 40.807323], [4.533159, 3.963132, 0.393796], [0.384261, 0.088419, 26.226253], [0.346979, 0.068496, 34.401582], [0.342164, 0.070462, 42.590822], [2.476938, 2.903497, 26.214543], [2.490683, 2.916996, 34.394008], [2.481609, 2.920494, 42.579353], [1.225486, 1.61663, 28.547301], [1.207804, 1.622242, 36.708541], [1.209245, 1.625642, 44.896068], [4.090496, 1.228464, 27.994599], [4.070145, 1.216576, 36.174489], [4.067259, 1.231108, 44.343412], [1.616642, 4.475359, 28.538081], [1.61421, 4.480424, 36.71333], [1.604987, 4.478997, 44.903131], [4.476884, 4.087345, 27.990155], [4.476552, 4.074758, 36.179278], [4.461803, 4.084906, 44.352945], [5.266181, 5.50278, 22.143796], [5.340319, 5.62691, 30.305039], [5.337376, 5.628504, 38.486237], [5.301136, 5.616746, 46.669325], [3.203745, 2.783831, 30.312175], [3.193673, 2.780004, 38.493811], [3.219074, 2.757454, 46.692496], [0.001878, 0.015086, 24.189761], [-0.004516, 0.0, 32.351681], [-0.009271, 0.001725, 40.538727], [2.866698, 2.859066, 24.174506], [2.843984, 2.8485, 32.351681], [2.839199, 2.850669, 40.534671], [2.811912, 2.851649, -0.010713], [0.005933, 0.00384, 28.26497], [-0.006322, 0.0, 36.44391], [-0.017613, 0.008883, 44.639237], [2.848213, 2.848914, 28.261245], [2.842178, 2.8485, 36.44391], [2.837792, 2.855507, 44.619885], [2.891033, 5.555577, 26.224843], [2.869489, 5.55667, 34.394499], [2.862815, 5.562042, 42.575851], [5.670148, 2.715393, 26.223815], [5.665172, 2.70817, 34.401091], [5.65809, 2.711228, 42.583929], [2.798271, 0.20282, 22.151296], [2.820816, 0.141258, 30.310973], [2.814866, 0.14033, 38.49332], [2.807479, 0.167541, 46.649874], [0.02468, 2.990014, 30.304087], [0.019183, 2.98883, 38.486728], [0.017005, 3.029735, 46.646329]]}}, "run_times": ["r²SCAN relaxation of a strained layer in the DFT code, 4 runs (20 atoms): 30 to 94 s each on 16 vCPUs (AMD EPYC, Intel Xeon).", "r²SCAN bands and permittivity of a strained layer in the DFT code, 2 runs (20 atoms): 56 to 96 s each on 16 vCPUs (AMD EPYC, Intel Xeon).", "r²SCAN, HSE06, dielectric-dependent hybrid and spin–orbit levels of a strained layer in the DFT code, 2 runs (20 atoms): 217 to 326 s each on 16 vCPUs (Intel Xeon).", "r²SCAN relaxation of the superlattice (120 atoms): 398 s on 16 vCPUs (Intel Xeon)."]}